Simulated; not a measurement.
{"formula": "BaBi4O6Br2", "space_group": "I4/mmm", "property": "band gap", "method": {"name": "HSE06, without phonons or spin–orbit coupling, but for the values that name the coupling", "program": "dft"}, "notes": ["The change that spin–orbit coupling makes to the gap is from HSE06 made self-consistent with it.", "The gap with the coupling is the one to compare with measurement.", "In our tests on 16 gaps under 4 eV, HSE06 with the coupling was 0.2 eV narrower than measured on average, and it can be 1 eV narrower in an ionic crystal.", "Coordinates of k are in the reciprocal axes of the conventional cell."], "caution": "Some of these results are doubtful; see the notes after them.", "values": {"band_gap_eV": 0.14, "gap_type": "indirect", "valence_top_at": "zone-boundary point k = (0.5, 0.5, 0.5)", "conduction_bottom_at": "Γ", "least_direct_gap_eV": 0.75, "least_direct_gap_at": "Γ", "band_gap_with_spin_orbit_eV": 0.06, "least_direct_gap_with_spin_orbit_eV": 0.59}, "structure": {"cell": {"a": 3.965, "c": 32.34}, "sites": [["Ba", "2a", 0, 0, 0], ["Bi", "4e", 0, 0, 0.2878], ["Bi", "4e", 0, 0, 0.4146], ["O", "4d", 0, 0.5, 0.25], ["O", "8g", 0, 0.5, 0.0568], ["Br", "4e", 0, 0, 0.1643]], "relaxed_in": "r²SCAN+rVV10", "starting_structure": "a calculated one from the Materials Project"}, "ground_state": {"method": "r²SCAN+rVV10", "program": "dft", "energy_above_hull_meV_per_atom": 136, "band_gap_eV": 0.0, "band_gap_with_spin_orbit_eV": 0.0, "magnetic_order": "none"}, "notes_on_the_results": {"notes": ["In so narrow a gap the coupling may have inverted the bands, which this calculation doesn't check.", "The remaining notes are on the crystal's structure and ground state.", "The ground state's bands, in r²SCAN+rVV10, touch or overlap only slightly, and that functional can close a real gap.", "Spin–orbit coupling takes the ground state's density of states at the Fermi level from 0.10 to 0.14 per eV per atom."], "on_the_method": {"known_error": "In our tests on 27 semiconductors to which it gave under 1 eV, HSE06 missed the measured gap by 0.2 eV on average."}}, "run_times": {"this_property": ["HSE06 single point with band energies, 4 runs (13 atoms): from 26 s (49 k-points, bands at 3 k-points) to 40 s (81 k-points, bands at 4 k-points) on 16 vCPUs (AMD EPYC), summing to 2.2 min.", "HSE06+SOC single point with band energies, 2 runs (13 atoms, 49 k-points): 2.1 min (bands at 1 k-point) and 2.4 min (bands at 3 k-points) on 32 vCPUs (AMD EPYC).", "Together these used 3.0 vCPU-hours."]}}